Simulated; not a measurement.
{"material": "amorphous SiO₂/largely crystalline HfO₂ with an oxide layer of 75% Sr and 25% Ga", "family": "dipole layers between amorphous silica and largely crystalline hafnia", "design": {"dopant": "Sr", "codopant": "Ga", "share": 25}, "added_cations_1e14_per_cm2": {"Ga": 1.81, "Sr": 5.44}, "method": "Learned potentials made this structure. NEP89 quenched the two films, and PET-MAD relaxed them, and then, with every mass set to 25 u, melted the middle of the stack at 5000 K, held it at 3200 K for 4.5 ps, cooled it to 1400 K in 9 ps and then to 100 K, and relaxed it. r²SCAN at 500 eV (PAW, Γ point, dipole correction) then relaxed it for up to 12 steps, towards 0.12 eV/Å. Atoms tagged 0 stayed where the potentials put them, and those tagged 2 moved as one body. The undoped stacks' and crystalline oxides' values were calculated beforehand in the DFT code, with the same PAW files. A threshold shift is the vacuum step of a blank, which is the same stack with a layer of HfO₂, less this stack's.", "check_against_measurements": "This method missed its check: for six elements, differences between mean shifts were 0.32 V off, where 0.25 was allowed and predicting no change gives 0.44. That supports a large change's direction, and not its size. The other quantities are unchecked. No measured shift was compared for Ga. Measured with Sr alone, in other stacks: the most negative of five caps of unknown dose (Kirsch et al., Applied Physics Letters, 2008), whose shifts were 0.25 to 0.6 V in size (Sivasubramani et al., VLSI Symposium 2007).", "limits": "There is no silicon channel, gate metal or fixed charge, and the layer was put at the interface by hand. The potentials have no explicit long-range electrostatics. PET-MAD's energies favour large dipoles more than r²SCAN's do, so it probably exaggerates differences between layers. The slab's free faces can set its gap. The melt's height is fixed by an assumed volume for each oxide, which the added thickness mostly repeats.", "note": "This is one small glass. Its step scatters from glass to glass by 0.6 to 1.2 V, depending on the layer, so only the mean of many is a prediction. A state's shares are as the DFT code divides it among the atoms, and another division would give other shares.", "zero_of_the_shifts": "The blank only adds HfO₂ to HfO₂, which should shift nothing, yet its vacuum step lies 0.26 ± 0.05 V from that of the stack with no layer, for an unknown cause. So the zero of these shifts is unsure by about that much, and those from the blank were mostly more negative than the measured ones.", "threshold_shift_of_all_cells_V": {"mean": -0.777, "standard_error": 0.074, "cells": 128, "mean_from_the_stack_with_no_layer": -0.512}, "r2SCAN": {"vacuum_step_hafnia_less_silica_eV": -1.221, "slab_gap_eV": 4.079, "highest_filled_state_shares": {"Si": 0.0, "O": 0.93, "Hf": 0.02, "Sr": 0.02, "Ga": 0.02}, "lowest_empty_state_shares": {"Si": 0.0, "O": 0.39, "Hf": 0.61, "Sr": 0.0, "Ga": 0.0}, "threshold_shift_V": -0.307, "largest_force_left_eV_per_angstrom": 0.094, "dopants": {"Ga": {"effective_coordination_number": 4.26, "oxygen_bond_angstrom": 1.879, "share_of_its_oxygens_on_Si": 0.29, "share_of_its_oxygens_on_Hf": 0.43}, "Sr": {"effective_coordination_number": 4.77, "oxygen_bond_angstrom": 2.524, "share_of_its_oxygens_on_Si": 0.5, "share_of_its_oxygens_on_Hf": 0.5}}, "Si_O_Si_bridges": 43, "oxygens_on_one_Si": 10, "O_O_bonds": 0}, "structure_from_the_learned_potentials": {"cell_angstrom": [10.5, 10.5, 29.0], "elements": "Si O O O O O O O O O Si O Si O O Si Si Si O O O O Si O O O O O Si O O Si O O O Si Si O O O O O O O O Si O Si O O Si Si Si O Si Si Si Si O O Si O O Si O O O Si O O Si O O O Hf Hf Hf O O Hf Hf O O O O Hf O O O Hf O O Hf O O O Hf O O Hf Hf Hf O Hf O O O O Hf O Hf O O O Hf Hf O O O O Hf O Hf O Hf O O O O Hf O O O O O O O Hf O O O O Hf Hf O Sr Sr Ga O Ga O O O O O Sr Sr Sr O O Sr", "tags": "10111111100010110000100100100100111111000100100010111111100011001100011121121111111122221112121212122121122122222111212221212212122211211121122211111111111111111", "positions_angstrom": [[6.668, 4.234, 11.639], [1.604, 3.578, 8.645], [9.099, 1.411, 9.79], [0.005, 3.256, 10.765], [8.009, 8.62, 11.804], [8.042, 9.576, 9.583], [5.901, 10.373, 12.738], [6.16, 4.769, 10.159], [5.383, 8.93, 10.683], [5.848, 6.997, 9.008], [1.526, 3.075, 7.112], [8.261, 9.441, 5.381], [4.363, 0.358, 12.328], [1.726, 1.472, 7.046], [2.553, 7.814, 14.302], [2.093, 8.641, 13.01], [8.939, 3.014, 6.027], [4.393, 4.19, 7.054], [9.164, 0.213, 7.504], [5.529, 4.785, 5.995], [4.388, 0.732, 10.739], [5.599, 0.946, 6.209], [9.341, 0.075, 5.886], [3.299, 9.724, 12.72], [7.541, 5.536, 7.565], [2.897, 3.779, 6.448], [0.666, 9.38, 13.092], [0.413, 10.182, 5.624], [8.28, 0.438, 8.824], [2.069, 7.503, 11.84], [4.138, 5.215, 8.287], [7.196, 8.347, 6.013], [1.465, 5.234, 10.739], [5.984, 7.8, 13.189], [10.476, 8.798, 10.145], [9.22, 2.331, 11.106], [1.435, 8.778, 9.331], [7.391, 4.002, 15.273], [1.435, 9.415, 7.864], [3.192, 10.084, 5.976], [8.231, 4.339, 5.324], [9.595, 1.619, 12.489], [5.116, 2.912, 7.75], [6.744, 0.899, 8.539], [8.476, 7.009, 9.721], [7.1, 5.345, 6.005], [7.702, 2.66, 7.05], [7.386, 6.855, 8.509], [2.735, 9.463, 10.041], [7.171, 6.848, 5.325], [1.471, 3.697, 10.277], [5.018, 5.728, 9.552], [3.675, 3.18, 12.476], [7.802, 3.098, 11.306], [4.309, 9.88, 9.821], [8.86, 8.466, 10.373], [6.348, 8.863, 12.069], [1.708, 10.411, 6.608], [7.702, 8.119, 7.542], [9.097, 1.572, 5.235], [6.156, 4.079, 16.241], [7.254, 5.266, 12.68], [4.488, 10.1, 8.205], [6.295, 1.896, 7.348], [1.889, 7.225, 9.21], [5.208, 3.665, 12.194], [5.653, 8.899, 6.031], [4.717, 10.113, 6.596], [10.487, 3.394, 6.538], [2.722, 3.04, 11.128], [2.347, 6.538, 10.6], [3.94, 6.16, 10.696], [4.657, 5.942, 23.765], [1.172, 5.947, 20.061], [5.046, 6.0, 18.27], [6.096, 9.445, 22.238], [10.316, 2.731, 18.52], [3.504, 9.557, 19.36], [1.194, 7.648, 18.01], [7.616, 0.578, 19.537], [2.468, 7.653, 19.594], [3.822, 7.537, 17.885], [6.263, 2.458, 20.057], [6.576, 5.892, 19.972], [2.215, 5.944, 23.714], [0.845, 2.444, 22.233], [9.908, 9.444, 23.764], [4.981, 0.695, 21.947], [6.494, 4.073, 17.918], [4.866, 2.388, 18.377], [9.16, 7.411, 18.477], [10.23, 7.694, 21.95], [5.103, 9.317, 18.093], [4.982, 7.693, 21.951], [3.909, 4.246, 18.102], [10.231, 4.195, 21.949], [10.231, 9.294, 18.501], [2.215, 2.445, 23.706], [4.822, 9.663, 16.234], [8.761, 4.193, 23.342], [6.098, 2.444, 22.243], [7.585, 4.027, 19.672], [9.908, 5.944, 23.764], [7.613, 7.813, 19.676], [3.753, 6.005, 19.894], [4.981, 4.193, 21.95], [2.257, 0.692, 21.751], [8.649, 0.096, 17.847], [0.846, 5.945, 22.238], [2.215, 9.448, 23.711], [3.509, 4.192, 23.339], [7.466, 2.447, 23.72], [7.509, 4.19, 21.758], [6.07, 0.7, 18.147], [2.503, 4.29, 19.653], [10.458, 5.957, 17.751], [7.509, 0.699, 21.758], [1.12, 2.617, 20.139], [7.508, 7.694, 21.757], [4.656, 9.443, 23.762], [3.509, 0.692, 23.336], [8.751, 2.295, 19.719], [6.095, 5.943, 22.24], [6.376, 7.685, 18.067], [3.51, 7.692, 23.34], [7.466, 9.447, 23.711], [6.285, 9.406, 20.047], [2.259, 4.196, 21.752], [1.115, 9.344, 20.092], [8.76, 7.693, 23.341], [9.909, 2.443, 23.762], [10.23, 0.693, 21.946], [1.219, 4.202, 17.954], [3.309, 1.246, 17.748], [4.656, 2.441, 23.765], [3.588, 2.45, 19.951], [9.62, 2.416, 16.72], [2.347, 0.786, 19.564], [7.466, 5.945, 23.713], [8.81, 9.449, 20.04], [9.248, 4.627, 18.78], [2.258, 7.694, 21.756], [0.846, 9.444, 22.237], [8.762, 0.694, 23.341], [0.76, 1.316, 14.914], [9.554, 3.439, 14.587], [2.665, 2.663, 15.714], [9.779, 0.609, 16.235], [9.877, 5.718, 15.947], [10.272, 0.355, 13.646], [0.671, 0.798, 18.435], [3.937, 1.68, 13.166], [3.027, 4.061, 13.643], [5.194, 2.749, 16.193], [8.728, 0.285, 14.726], [6.394, 0.653, 15.242], [4.267, 6.212, 13.754], [7.779, 6.543, 14.577], [5.415, 5.549, 16.132], [0.086, 9.486, 16.538], [2.4, 9.093, 16.211]]}, "structure_after_r2SCAN": {"cell_angstrom": [10.5, 10.5, 29.0], "elements": "Si O O O O O O O O O Si O Si O O Si Si Si O O O O Si O O O O O Si O O Si O O O Si Si O O O O O O O O Si O Si O O Si Si Si O Si Si Si Si O O Si O O Si O O O Si O O Si O O O Hf Hf Hf O O Hf Hf O O O O Hf O O O Hf O O Hf O O O Hf O O Hf Hf Hf O Hf O O O O Hf O Hf O O O Hf Hf O O O O Hf O Hf O Hf O O O O Hf O O O O O O O Hf O O O O Hf Hf O Sr Sr Ga O Ga O O O O O Sr Sr Sr O O Sr", "tags": "10111111100010110000100100100100111111000100100010111111100011001100011121121111111122221112121212122121122122222111212221212212122211211121122211111111111111111", "positions_angstrom": [[6.675, 4.144, 11.574], [1.604, 3.578, 8.645], [9.188, 1.369, 9.741], [-0.069, 3.349, 10.659], [7.894, 8.568, 11.79], [8.02, 9.587, 9.602], [5.746, 10.256, 12.75], [6.165, 4.783, 10.147], [5.3, 8.895, 10.634], [5.848, 6.997, 9.008], [1.526, 3.075, 7.112], [8.261, 9.441, 5.381], [4.245, 0.337, 12.318], [1.726, 1.472, 7.046], [2.109, 7.977, 14.312], [1.867, 8.711, 12.922], [8.939, 3.014, 6.027], [4.393, 4.19, 7.054], [9.164, 0.213, 7.504], [5.529, 4.785, 5.995], [4.336, 0.716, 10.733], [5.599, 0.946, 6.209], [9.341, 0.075, 5.886], [3.117, 9.768, 12.722], [7.541, 5.536, 7.565], [2.897, 3.779, 6.448], [0.442, 9.424, 12.725], [0.413, 10.182, 5.624], [8.28, 0.438, 8.824], [2.089, 7.492, 11.849], [4.138, 5.215, 8.287], [7.196, 8.347, 6.013], [1.452, 5.25, 10.751], [5.82, 7.644, 13.063], [10.426, 8.75, 10.1], [9.214, 2.351, 11.007], [1.392, 8.766, 9.32], [6.936, 3.993, 15.107], [1.435, 9.415, 7.864], [3.192, 10.084, 5.976], [8.231, 4.339, 5.324], [9.646, 1.737, 12.418], [5.116, 2.912, 7.75], [6.744, 0.899, 8.539], [8.457, 6.994, 9.726], [7.1, 5.345, 6.005], [7.702, 2.66, 7.05], [7.386, 6.855, 8.509], [2.675, 9.476, 10.036], [7.171, 6.848, 5.325], [1.444, 3.722, 10.265], [5.014, 5.734, 9.549], [3.667, 3.198, 12.44], [7.713, 2.949, 11.144], [4.25, 9.876, 9.806], [8.81, 8.453, 10.385], [6.219, 8.785, 12.027], [1.708, 10.411, 6.608], [7.702, 8.119, 7.542], [9.097, 1.572, 5.235], [5.69, 3.985, 16.053], [7.486, 5.037, 12.602], [4.488, 10.1, 8.205], [6.295, 1.896, 7.348], [1.886, 7.226, 9.201], [5.215, 3.624, 12.145], [5.653, 8.899, 6.031], [4.717, 10.113, 6.596], [10.487, 3.394, 6.538], [2.682, 3.038, 11.107], [2.347, 6.542, 10.59], [3.928, 6.153, 10.677], [4.199, 5.774, 23.511], [0.698, 5.776, 19.784], [4.603, 5.833, 18.102], [5.637, 9.277, 21.984], [9.868, 2.576, 18.226], [3.033, 9.436, 19.081], [0.751, 7.526, 17.783], [7.15, 0.419, 19.276], [2.019, 7.52, 19.343], [3.398, 7.376, 17.716], [5.824, 2.302, 19.816], [6.122, 5.73, 19.752], [1.757, 5.776, 23.46], [0.387, 2.276, 21.979], [9.449, 9.276, 23.511], [4.523, 0.527, 21.693], [6.044, 3.954, 17.721], [4.421, 2.228, 18.166], [8.718, 7.222, 18.261], [9.772, 7.526, 21.696], [4.659, 9.107, 17.846], [4.524, 7.525, 21.698], [3.453, 4.078, 17.888], [9.773, 4.027, 21.695], [9.757, 9.101, 18.24], [1.757, 2.276, 23.452], [4.462, 9.476, 15.991], [8.303, 4.024, 23.088], [5.64, 2.276, 21.989], [7.164, 3.859, 19.433], [9.449, 5.775, 23.511], [7.16, 7.643, 19.432], [3.277, 5.827, 19.691], [4.523, 4.024, 21.697], [1.798, 0.523, 21.497], [8.152, -0.044, 17.556], [0.388, 5.777, 21.985], [1.757, 9.279, 23.458], [3.051, 4.023, 23.085], [7.008, 2.278, 23.467], [7.051, 4.021, 21.504], [5.594, 0.538, 17.914], [2.049, 4.122, 19.415], [10.069, 5.807, 17.564], [7.05, 0.531, 21.504], [0.643, 2.432, 19.868], [7.05, 7.525, 21.503], [4.198, 9.275, 23.508], [3.051, 0.524, 23.083], [8.299, 2.121, 19.414], [5.637, 5.774, 21.987], [5.954, 7.5, 17.815], [3.052, 7.524, 23.086], [7.008, 9.279, 23.458], [5.824, 9.229, 19.793], [1.801, 4.027, 21.499], [0.651, 9.198, 19.845], [8.302, 7.525, 23.087], [9.451, 2.274, 23.508], [9.772, 0.525, 21.693], [0.8, 4.024, 17.691], [2.839, 1.139, 17.497], [4.198, 2.273, 23.511], [3.135, 2.278, 19.736], [9.215, 2.28, 16.415], [1.876, 0.637, 19.315], [7.008, 5.777, 23.46], [8.346, 9.297, 19.763], [8.825, 4.446, 18.534], [1.8, 7.525, 21.502], [0.388, 9.276, 21.983], [8.303, 0.525, 23.088], [0.619, 0.986, 14.899], [9.026, 3.414, 14.299], [2.276, 2.771, 15.567], [9.394, 0.457, 16.027], [9.546, 5.557, 15.747], [10.078, 0.316, 13.492], [0.237, 0.604, 18.108], [3.877, 1.691, 13.129], [2.997, 4.112, 13.567], [4.787, 2.618, 16.008], [8.447, 0.318, 14.426], [6.131, 0.549, 15.246], [3.855, 6.419, 13.88], [7.599, 6.513, 14.414], [4.886, 5.416, 15.995], [-0.483, 9.236, 16.266], [1.901, 9.519, 16.035]]}, "run_times": ["melt and quench of 2 cells with the learned potential PET-MAD, 64 runs (161 atoms): 2,079 to 7,228 s each on 4 vCPUs (AMD EPYC, Intel Xeon).", "r²SCAN relaxation, 128 runs (161 atoms): 100 to 903 s each on 16 vCPUs (AMD EPYC, Intel Xeon).", "HSE06 single point, 4 runs (161 atoms): 386 to 603 s each on 16 vCPUs (AMD EPYC)."]}